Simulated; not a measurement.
{"formula": "GeO2", "space_group": "P4_2/mnm", "property": "Bader charges", "method": {"name": "r²SCAN, with Bader's analysis of the density", "program": "our DFT code", "known_error": "In our tests on over 100 crystals, our DFT code's and VASP's mean charges of an element differed by 0.01 e in the median, and by about 0.3 e at most, in perchlorates, where our DFT code's match a calculation with all the electrons."}, "notes": ["A Bader charge is not an oxidation state: in a salt it's usually smaller, and in an alloy it also counts how the atoms share the space.", "Our own script averages the atoms' charges, and gives any maximum of the density on a bond between two like atoms of a non-metal or metalloid to those atoms.", "The remaining notes are on the crystal's structure and ground state.", "The gap in r²SCAN is typically 20 to 30% too narrow, by our tests."], "values": {"mean_charges_e": {"Ge": 2.6, "O": -1.3}, "mean_basin_volumes_Å3": {"Ge": 6.0, "O": 11.0}}, "structure": {"cell": {"a": 4.411, "c": 2.87}, "sites": [["Ge", "2a", 0, 0, 0], ["O", "4f", 0.306, 0.306, 0]], "relaxed_in": "r²SCAN", "starting_structure": "a calculated one from the Materials Project"}, "ground_state": {"method": "r²SCAN", "program": "our DFT code", "energy_above_hull_meV_per_atom": 0, "magnetic_order": "none"}, "notes_on_the_results": {"notes": ["The remaining notes are on the crystal's structure and ground state.", "The crystal's relaxation began in space group Pnnm with 6 atoms in the primitive cell, and ended within 0.03 Å of the higher symmetry of space group P4_2/mnm."]}, "run_times": {"this_property": ["Our DFT code, r²SCAN single point with Bader charges (6 atoms, 648 k-points): 6 s on 4 vCPUs (AMD EPYC)."]}}